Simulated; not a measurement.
{"kind": "the pinning of a ferroelectric domain wall by a point defect", "material": "AlN", "phase": "wurtzite (P6₃mc), whose non-polar parent has flat hexagonal layers. That phase is assumed, and needn't be the stable one, nor switch in practice", "condition": "on its own relaxed lattice", "wall": "180° wall on (10-10), the zigzag inversion boundary IDB*", "defect": "Ti in place of Al, with a charge of +1", "site": "at (0.333, 0.667, 0) of the non-polar parent's cell", "method": "Plane-wave PAW DFT at 0 K, with no applied field and no zero-point energy, in our DFT code, whose builds are named with the runs below. The main method is r²SCAN+rVV10, on whose forces the structures were relaxed. The periodic cell has 216 sites and two walls, and is 24 Å long. Its vectors are held at the clean cell's, midway through a step. The defect repeats every 9.3 Å along the wall, one to 93 Å², and every energy is for that area. A uniform background balances its charge, with no correction. Its images make a charged sheet, whose field can attract a wall that is more polarisable than a domain. One wall was put at 4 places, 2.7 Å apart. At each, the defect began on its own site, wherever the switching had carried that, and its diffusion wasn't searched. Deep in a domain the defect lies 7.2 Å or more from either wall. Each time DFT relaxed it, the learned potential PET-MAD then relaxed 11 shaken copies, and DFT tried the lowest other forms that it found, and those from the wall's other places, if any. A wall's stated distance leaves out any slide or lean of under a fifth of a step. At its lowest place, the host's moves and any empty site count from a clean cell whose wall lies only about there, which can shift them by 0.1 Å or more. A climbing elastic band joins each place to the next. It began on the clean wall's path, and on another too where PET-MAD found a lower one from other orders of the moving rows. The wall was held flat, so that all the rows of atoms in one plane reverse together, and PET-MAD proposed the band's steps. A wall that moves row by row meets lower barriers. The values in r²SCAN, PBEsol, LDA and HSE06 are single points on the main method's structures, stretched to each one's own lattice, which tend to agree better than separate relaxations would. Our DFT code's energies are on a shifted 2×2×1 k-mesh, at a cutoff of 540 eV (510 in HSE06). Its search for lower electronic states was on for each of those points, which were closed shells, without spin.", "numerical_checks": "For 55 cases in AlN, GaN and ZnO, a cell of 1.5 or 2 times the area, with longer columns, changed 54 bindings by 0.012 eV on average (7% of their mean size, and 0.15 eV at most, though some under 0.04 eV rose by half or more), and one by 0.22 eV, or 46% (GaN's N vacancy with a charge of +3, which took another form in the wider cell). But the barrier through the defect, less the clean wall's, fell in 46 of the 47 that have one, on average by about 100% of its mean size, and in nine enough to change its sign. For three defects in PbTiO₃, at 2.25 times the area, those two changes were 27% and 87%. For six at HfO₂'s Pbca wall, at twice the area, they were 7% and 104%, and for a charged vacancy the second changed sign. At another of HfO₂'s (010) walls three bindings fell by 8 to 38%, most for a charged vacancy that had held the wall partway through a step. So barriers, and such bindings, hold only for the cell that is named. Other walls of fluorites, and the niobates, hadn't been compared so. In 16 cases VASP's bindings on the same structures differed by 4% on average. Three times as many shaken copies changed none of 15 defects in AlN, HfO₂ and PbTiO₃ by over 1 meV, but shakes can miss a lower form altogether. Only fluorites can have had such starts, and the method says if they did. ", "series": ["The 180° wall on (10-10), the zigzag inversion boundary IDB*, in AlN, on its own relaxed lattice, with a defect at (0.333, 0.667, 0) of the non-polar parent's cell, in a supercell of 216 sites, changing the defect", "The 180° wall on (10-10), the zigzag inversion boundary IDB*, in AlN, with Ti in place of Al, with a charge of +1, at (0.333, 0.667, 0) of the non-polar parent's cell, changing the cell's width"], "lab_check": "No measured barrier or binding energy was found, nor any directly measured wall energy, so those are unchecked. The main method met five of six marks on walls' structure and gap, which were set beforehand. At GaN's (10-10) wall one domain's Ga layers lie 7.5 pm along c from the other's N layers, against a measured 8 ± 1 (7% less), and the wall expands by 4.7 pm, against 0 ± 4, which is the miss (1.7% of the planes' spacing; Labat et al., doi:10.1021/acsnano.5b03857). That plane is lower than (11-20), as is seen. The gap there is unchanged within 0.4%, where luminescence suggests a fall of 0.55% (arXiv:1607.04036). That met its mark only barely, so small changes of a gap shouldn't be trusted. In GaN with 31% Sc, the steps between facing columns are 2% larger for the metals, and 15% smaller for N, than those imaged in a film that its authors modelled at that share (arXiv:2312.08645).", "frame": "The wall lies in the xy plane, with the domain A above it and B below, and a step moves it upwards, so that B grows. From the non-polar parent, A's cations are shifted against its anions towards +x, and B's towards −x, and at a 90° wall both towards +z as well. A row is a line of atoms along x.", "meanings": "The binding energy is how far the lowest of the wall's places lies below the defect deep in the domain that it prefers. It's about zero or negative for a defect that repels the wall. The highest climb is the largest rise from any place to a later one as the wall passes, where steps beyond those calculated are taken to have the clean barrier.", "binding_energy_eV": {"r²SCAN+rVV10": 0.061, "r²SCAN": 0.061, "PBEsol": 0.071, "LDA": 0.07, "HSE06": 0.07}, "energy_deep_in_B_less_that_deep_in_A_eV": {"r²SCAN+rVV10": 0.0, "r²SCAN": 0.0, "PBEsol": 0.0, "LDA": 0.0, "HSE06": 0.0}, "clean_wall's_barrier_eV": {"r²SCAN+rVV10": 3.109, "r²SCAN": 3.11, "PBEsol": 2.868, "LDA": 2.976, "HSE06": 3.071}, "barrier_of_the_step_through_the_defect_upwards_and_downwards_eV": {"r²SCAN+rVV10": [2.821, 2.854], "r²SCAN": [2.826, 2.86], "PBEsol": [2.608, 2.638], "LDA": [2.692, 2.719], "HSE06": [2.797, 2.835]}, "highest_climb_to_pass_the_defect_upwards_and_downwards_eV": {"r²SCAN+rVV10": [3.226, 3.182], "r²SCAN": [3.226, 3.184], "PBEsol": [2.983, 2.939], "LDA": [3.092, 3.048], "HSE06": [3.192, 3.147]}, "agreement": "The methods agree on the sign of the defect's binding energy to the wall, and span 14% of the largest value. The methods agree on the sign of the barrier of the step through the defect, as the mean of its two directions, less the clean wall's, and span 10% of the largest value. The methods agree on the sign of the highest climb to pass the defect, in the harder direction, less the clean wall's barrier, and span 5% of the largest value.", "as_the_wall_passes": {"states": ["defect deep in A", "wall 3.6 Å below the defect", "top of band 1", "wall 0.9 Å below the defect", "top of band 2", "wall 1.8 Å above the defect", "top of band 3", "wall 4.5 Å above the defect", "defect deep in B"], "energies_eV": {"r²SCAN+rVV10": [0.0, 0.027, 3.121, -0.028, 2.792, -0.061, 3.164, -0.012, 0.0], "r²SCAN": [0.0, 0.027, 3.123, -0.027, 2.799, -0.061, 3.165, -0.012, 0.0], "PBEsol": [0.0, 0.025, 2.867, -0.041, 2.567, -0.071, 2.912, -0.01, 0.0], "LDA": [0.0, 0.025, 2.978, -0.043, 2.648, -0.07, 3.022, -0.01, 0.0], "HSE06": [0.0, 0.029, 3.077, -0.032, 2.765, -0.07, 3.122, -0.011, 0.0]}}, "in_r²SCAN+rVV10": {"clean_wall_energy_mJ_per_m2": 257, "single_domain": {"lattice_Å": {"a": 3.104, "c": 4.973}, "change_of_polarisation_as_the_wall_passes_by_Berry_phases_µC_per_cm2": 269.7}, "deep_in_A": {"Ti in place of Al": {"distances_to_the_nearest_counter_ions_Å": [1.91, 1.91, 1.91, 1.93, 3.01], "Bader_charge": 2.05}, "furthest_move_of_a_host_atom": "Al, by 0.05 Å"}, "deep_in_B": {"Ti in place of Al": {"distances_to_the_nearest_counter_ions_Å": [1.91, 1.91, 1.91, 1.93, 3.01], "Bader_charge": 2.05}, "furthest_move_of_a_host_atom": "Al, by 0.05 Å"}, "at_the_lowest_of_the_wall's_places": {"Ti in place of Al": {"distances_to_the_nearest_counter_ions_Å": [1.9, 1.9, 1.92, 1.93, 3.02], "Bader_charge": 2.06}, "furthest_move_of_a_host_atom": "Al, by 0.05 Å"}}, "from_the_last_filled_level_to_the_first_empty_one_on_the_k-mesh_deep_in_A_deep_in_B_and_at_the_lowest_place_eV": {"about": "The charged sheet bends the bands across this cell, which can narrow these by 1 eV or more, and in a squat cell its images can widen them. So they're neither the crystal's gap nor a lone defect's level.", "r²SCAN+rVV10": [3.29, 3.29, 3.32], "HSE06": [4.37, 4.37, 4.4], "with_the_walls_and_no_defect": {"r²SCAN+rVV10": 5.5, "HSE06": 6.26}}, "structure_in_r²SCAN+rVV10": {"about": "The atoms within 3.9 Å of the defect at the lowest of the wall's places, in Å from it.", "atoms": ["Ti 0.000 0.000 0.000", "N 0.557 -1.583 0.883", "N 0.556 1.583 0.883", "N 0.562 0.000 -1.837", "N -1.929 0.000 -0.015", "N 3.024 0.000 -0.011", "Al 2.485 0.000 -1.828", "Al 2.512 -1.566 0.876", "Al 2.512 1.567 0.876", "Al -2.528 -1.575 0.866", "Al -2.528 1.575 0.866", "Al -0.044 -3.134 -0.016", "Al -0.044 3.134 -0.016", "Al -2.540 0.000 -1.844", "Al -0.042 1.579 -2.732", "Al -0.042 -1.579 -2.732", "Al 0.666 -1.560 2.788", "Al 0.666 1.560 2.788", "N 0.066 0.000 3.608", "N 0.553 3.102 -1.802", "N 0.553 -3.103 -1.802", "N -1.925 -3.103 -0.018", "N -1.925 3.104 -0.018", "N -1.933 1.552 -2.701", "N -1.933 -1.552 -2.701"]}, "run_times": ["r²SCAN+rVV10 relaxation of the unit cell in our DFT code, with starts or steps proposed by the learned potential PET-MAD, and its Berry phases (4 atoms): 26 s on 8 vCPUs (AMD EPYC).", "r²SCAN+rVV10 relaxations and elastic bands of a clean wall in our DFT code, with starts or steps proposed by the learned potential PET-MAD (36 atoms): 259 s on 8 vCPUs (AMD EPYC).", "r²SCAN+rVV10 single points in our DFT code, with a search for lower electronic states, 2 runs (36 to 216 atoms): 39 to 346 s each on 8 vCPUs (AMD EPYC).", "r²SCAN+rVV10 relaxations and elastic bands of the clean wall in the defect's cell, in our DFT code, with starts or steps proposed by the learned potential PET-MAD (216 atoms): 1,138 s on 16 vCPUs (AMD EPYC).", "r²SCAN+rVV10 relaxations of the defect with the wall at one place, in our DFT code, with starts or steps proposed by the learned potential PET-MAD, 6 runs (216 atoms): 103 to 159 s each on 16 vCPUs (AMD EPYC, Intel Xeon).", "r²SCAN+rVV10 relaxations in our DFT code, where the defect's forms at the wall's places differed, from each other's: 5 s on 16 vCPUs (AMD EPYC).", "r²SCAN+rVV10 elastic bands of one step of the wall, in our DFT code, with starts or steps proposed by the learned potential PET-MAD, 3 runs (216 atoms): 635 to 819 s each on 16 vCPUs (AMD EPYC).", "r²SCAN relaxation of the unit cell in our DFT code, with starts or steps proposed by the learned potential PET-MAD, and its Berry phases (4 atoms): 22 s on 8 vCPUs (AMD EPYC).", "r²SCAN single points in our DFT code, with a search for lower electronic states (216 atoms): 166 s on 8 vCPUs (AMD EPYC).", "PBEsol relaxation of the unit cell in our DFT code, with starts or steps proposed by the learned potential PET-MAD, and its Berry phases (4 atoms): 20 s on 8 vCPUs (AMD EPYC).", "PBEsol single points in our DFT code, with a search for lower electronic states (216 atoms): 149 s on 8 vCPUs (AMD EPYC).", "LDA relaxation of the unit cell in our DFT code, with starts or steps proposed by the learned potential PET-MAD, and its Berry phases (4 atoms): 17 s on 8 vCPUs (AMD EPYC).", "LDA single points in our DFT code, with a search for lower electronic states (216 atoms): 111 s on 8 vCPUs (AMD EPYC).", "HSE06 relaxation of the unit cell in our DFT code, with starts or steps proposed by the learned potential PET-MAD (4 atoms): 19 s on 8 vCPUs (AMD EPYC).", "HSE06 single points in our DFT code, with a search for lower electronic states, 2 runs (216 atoms): 57 to 113 s each on one H200.", "r²SCAN+rVV10 single points in our DFT code, with a search for lower electronic states (216 atoms): 880 s on 16 vCPUs (AMD EPYC).", "r²SCAN single points in our DFT code, with a search for lower electronic states (216 atoms): 617 s on 16 vCPUs (AMD EPYC).", "PBEsol single points in our DFT code, with a search for lower electronic states (216 atoms): 211 s on 16 vCPUs (AMD EPYC).", "LDA single points in our DFT code, with a search for lower electronic states (216 atoms): 186 s on 16 vCPUs (AMD EPYC)."]}